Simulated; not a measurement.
{"series": "exchange with a surface group, as the crystal changes (reaction: AlCl₃(g) + H* → AlCl₂* + HCl(g); face: (0001); cover of the other sites: H)", "what_changes": "the crystal", "about": "These values are gathered from the members' own records, and the series may have further members that aren't given here. A pair of members is compared in the methods that have both. The methods disagree on it if two put it in opposite orders, each by more than any stated margin, and it's otherwise too close to tell if one is within that margin. Signs are counted likewise. A percentage is null where the mean size is within the margin. Agreement between methods doesn't show that they're right.", "quantities": [{"quantity": "the barrier from the lowest earlier minimum on the surface to the saddle, in eV", "methods_and_checks": ["Plane-wave PAW DFT on slabs in the DFT code, with no zero-point terms. A learned potential proposed the structures, r²SCAN+rVV10 converged them, and any other method is a single point on those. This sort of step hasn't been checked against measurements. Where 17 of our saddles' energies from the gas were set against experiments, mostly for small molecules on silicon and metals, r²SCAN+rVV10 was off by 0.38 eV on average (70% of their mean size), and too low in 16. On the same structures the error was 0.30 eV (55%) in rev-vdW-DF2, 0.28 eV (51%) in RPBE. RPBE has no dispersion term, so can put a state that dispersion binds, as it does a large adsorbed molecule, far too high. The methods' agreement is therefore also counted without it."], "members": [{"member": "AlN, at a surface Al atom, with one top atom in four uncovered", "note": "Its own record lists a doubt. It counts from the gas bound at another site.", "r²SCAN+rVV10": 2.93, "HSE06-D3(BJ)": 2.84, "rev-vdW-DF2": 2.69, "RPBE": 2.39, "ωB97M-V": 3.21}, {"member": "GaN, at a surface Ga atom, with one top atom in four uncovered", "note": "Its own record lists a doubt. Its barrier is out of a deeper well, in which a ligand has passed to the surface.", "r²SCAN+rVV10": 1.34, "HSE06-D3(BJ)": 1.33, "rev-vdW-DF2": 1.19, "RPBE": 1.23, "ωB97M-V": 1.56}, {"member": "InN, at a surface In atom, with one top atom in four uncovered", "r²SCAN+rVV10": 1.7, "HSE06-D3(BJ)": 1.68, "rev-vdW-DF2": 1.59, "RPBE": 1.64}], "agreement": {"margin": 0.03, "all methods but RPBE": {"on_each_member's_sign": {"agree": 3, "disagree": 0}, "on_each_pair's_order": {"agree": 3, "disagree": 0}}, "all methods": {"on_each_member's_sign": {"agree": 3, "disagree": 0}, "on_each_pair's_order": {"agree": 3, "disagree": 0}}, "HSE06-D3(BJ) against r²SCAN+rVV10": {"on_each_member's_sign": {"agree": 3, "disagree": 0}, "on_each_pair's_order": {"agree": 3, "disagree": 0}, "mean_difference": -0.04, "mean_absolute_difference_as_percent_of_the_mean_size": 2.0, "mean_absolute_difference_in_changes_between_members_as_percent_of_their_mean_size": 5.0}, "rev-vdW-DF2 against r²SCAN+rVV10": {"on_each_member's_sign": {"agree": 3, "disagree": 0}, "on_each_pair's_order": {"agree": 3, "disagree": 0}, "mean_difference": -0.167, "mean_absolute_difference_as_percent_of_the_mean_size": 8.4, "mean_absolute_difference_in_changes_between_members_as_percent_of_their_mean_size": 8.2}, "ωB97M-V against r²SCAN+rVV10": {"on_each_member's_sign": {"agree": 2, "disagree": 0}, "on_each_pair's_order": {"agree": 1, "disagree": 0}, "mean_difference": 0.25, "mean_absolute_difference_as_percent_of_the_mean_size": 11.7, "mean_absolute_difference_in_changes_between_members_as_percent_of_their_mean_size": 3.8}, "RPBE against r²SCAN+rVV10": {"on_each_member's_sign": {"agree": 3, "disagree": 0}, "on_each_pair's_order": {"agree": 3, "disagree": 0}, "mean_difference": -0.237, "mean_absolute_difference_as_percent_of_the_mean_size": 11.9, "mean_absolute_difference_in_changes_between_members_as_percent_of_their_mean_size": 30.2}}}, {"quantity": "the largest rise on the whole way from the reactants to the products, any desorption included, in eV", "methods_and_checks": ["Plane-wave PAW DFT on slabs in the DFT code, with no zero-point terms. A learned potential proposed the structures, r²SCAN+rVV10 converged them, and any other method is a single point on those. This sort of step hasn't been checked against measurements. Where 17 of our saddles' energies from the gas were set against experiments, mostly for small molecules on silicon and metals, r²SCAN+rVV10 was off by 0.38 eV on average (70% of their mean size), and too low in 16. On the same structures the error was 0.30 eV (55%) in rev-vdW-DF2, 0.28 eV (51%) in RPBE. RPBE has no dispersion term, so can put a state that dispersion binds, as it does a large adsorbed molecule, far too high. The methods' agreement is therefore also counted without it."], "members": [{"member": "AlN, at a surface Al atom, with one top atom in four uncovered", "note": "Its own record lists a doubt. It counts from the gas bound at another site.", "r²SCAN+rVV10": 2.93, "HSE06-D3(BJ)": 2.84, "rev-vdW-DF2": 2.69, "RPBE": 2.39, "ωB97M-V": 3.21}, {"member": "GaN, at a surface Ga atom, with one top atom in four uncovered", "note": "Its own record lists a doubt. Its barrier is out of a deeper well, in which a ligand has passed to the surface.", "r²SCAN+rVV10": 2.07, "HSE06-D3(BJ)": 1.99, "rev-vdW-DF2": 1.77, "RPBE": 1.23, "ωB97M-V": 2.03}, {"member": "InN, at a surface In atom, with one top atom in four uncovered", "r²SCAN+rVV10": 1.7, "HSE06-D3(BJ)": 1.68, "rev-vdW-DF2": 1.59, "RPBE": 1.64}], "agreement": {"margin": 0.03, "all methods but RPBE": {"on_each_member's_sign": {"agree": 3, "disagree": 0}, "on_each_pair's_order": {"agree": 3, "disagree": 0}}, "all methods": {"on_each_member's_sign": {"agree": 3, "disagree": 0}, "on_each_pair's_order": {"agree": 2, "disagree": 1}}, "HSE06-D3(BJ) against r²SCAN+rVV10": {"on_each_member's_sign": {"agree": 3, "disagree": 0}, "on_each_pair's_order": {"agree": 3, "disagree": 0}, "mean_difference": -0.0633, "mean_absolute_difference_as_percent_of_the_mean_size": 2.8, "mean_absolute_difference_in_changes_between_members_as_percent_of_their_mean_size": 5.7}, "rev-vdW-DF2 against r²SCAN+rVV10": {"on_each_member's_sign": {"agree": 3, "disagree": 0}, "on_each_pair's_order": {"agree": 3, "disagree": 0}, "mean_difference": -0.217, "mean_absolute_difference_as_percent_of_the_mean_size": 9.7, "mean_absolute_difference_in_changes_between_members_as_percent_of_their_mean_size": 15.4}, "ωB97M-V against r²SCAN+rVV10": {"on_each_member's_sign": {"agree": 2, "disagree": 0}, "on_each_pair's_order": {"agree": 1, "disagree": 0}, "mean_difference": 0.12, "mean_absolute_difference_as_percent_of_the_mean_size": 6.4, "mean_absolute_difference_in_changes_between_members_as_percent_of_their_mean_size": 37.2}, "RPBE against r²SCAN+rVV10": {"on_each_member's_sign": {"agree": 3, "disagree": 0}, "on_each_pair's_order": {"agree": 2, "disagree": 1}, "mean_difference": -0.48, "mean_absolute_difference_as_percent_of_the_mean_size": 21.5, "mean_absolute_difference_in_changes_between_members_as_percent_of_their_mean_size": 63.4}}}, {"quantity": "the saddle's energy from the gas, in eV", "methods_and_checks": ["Plane-wave PAW DFT on slabs in the DFT code, with no zero-point terms. A learned potential proposed the structures, r²SCAN+rVV10 converged them, and any other method is a single point on those. This sort of step hasn't been checked against measurements. Where 17 of our saddles' energies from the gas were set against experiments, mostly for small molecules on silicon and metals, r²SCAN+rVV10 was off by 0.38 eV on average (70% of their mean size), and too low in 16. On the same structures the error was 0.30 eV (55%) in rev-vdW-DF2, 0.28 eV (51%) in RPBE. RPBE has no dispersion term, so can put a state that dispersion binds, as it does a large adsorbed molecule, far too high. The methods' agreement is therefore also counted without it."], "members": [{"member": "AlN, at a surface Al atom, with one top atom in four uncovered", "note": "Its own record lists a doubt.", "r²SCAN+rVV10": -0.17, "HSE06-D3(BJ)": -0.49, "rev-vdW-DF2": -0.1, "RPBE": 0.75, "ωB97M-V": 0.07}, {"member": "GaN, at a surface Ga atom, with one top atom in four uncovered", "note": "Its own record lists a doubt. Its barrier is out of a deeper well, in which a ligand has passed to the surface.", "r²SCAN+rVV10": -0.7, "HSE06-D3(BJ)": -0.94, "rev-vdW-DF2": -0.53, "RPBE": 0.62, "ωB97M-V": -0.45}, {"member": "InN, at a surface In atom, with one top atom in four uncovered", "r²SCAN+rVV10": 0.02, "HSE06-D3(BJ)": -0.19, "rev-vdW-DF2": 0.11, "RPBE": 0.91}], "agreement": {"margin": 0.03, "all methods but RPBE": {"on_each_member's_sign": {"agree": 1, "disagree": 2}, "on_each_pair's_order": {"agree": 3, "disagree": 0}}, "all methods": {"on_each_member's_sign": {"agree": 0, "disagree": 3}, "on_each_pair's_order": {"agree": 3, "disagree": 0}}, "HSE06-D3(BJ) against r²SCAN+rVV10": {"on_each_member's_sign": {"agree": 2, "disagree": 0, "too_close_to_tell": 1}, "on_each_pair's_order": {"agree": 3, "disagree": 0}, "mean_difference": -0.257, "mean_absolute_difference_as_percent_of_the_mean_size": 86.5, "mean_absolute_difference_in_changes_between_members_as_percent_of_their_mean_size": 15.3}, "rev-vdW-DF2 against r²SCAN+rVV10": {"on_each_member's_sign": {"agree": 2, "disagree": 0, "too_close_to_tell": 1}, "on_each_pair's_order": {"agree": 3, "disagree": 0}, "mean_difference": 0.11, "mean_absolute_difference_as_percent_of_the_mean_size": 37.1, "mean_absolute_difference_in_changes_between_members_as_percent_of_their_mean_size": 13.9}, "ωB97M-V against r²SCAN+rVV10": {"on_each_member's_sign": {"agree": 1, "disagree": 1}, "on_each_pair's_order": {"agree": 1, "disagree": 0}, "mean_difference": 0.245, "mean_absolute_difference_as_percent_of_the_mean_size": 56.3, "mean_absolute_difference_in_changes_between_members_as_percent_of_their_mean_size": 1.9}, "RPBE against r²SCAN+rVV10": {"on_each_member's_sign": {"agree": 0, "disagree": 2, "too_close_to_tell": 1}, "on_each_pair's_order": {"agree": 3, "disagree": 0}, "mean_difference": 1.04, "mean_absolute_difference_as_percent_of_the_mean_size": 351.7, "mean_absolute_difference_in_changes_between_members_as_percent_of_their_mean_size": 59.7}}}, {"quantity": "the adsorption energy, in eV", "methods_and_checks": ["Plane-wave PAW DFT on slabs in the DFT code, with no zero-point terms. A learned potential proposed the structures, r²SCAN+rVV10 converged them, and any other method is a single point on those. This sort of step hasn't been checked against measurements. Where 17 of our saddles' energies from the gas were set against experiments, mostly for small molecules on silicon and metals, r²SCAN+rVV10 was off by 0.38 eV on average (70% of their mean size), and too low in 16. On the same structures the error was 0.30 eV (55%) in rev-vdW-DF2, 0.28 eV (51%) in RPBE. RPBE has no dispersion term, so can put a state that dispersion binds, as it does a large adsorbed molecule, far too high. The methods' agreement is therefore also counted without it."], "members": [{"member": "AlN, at a surface Al atom, with one top atom in four uncovered", "note": "Its own record lists a doubt. In its adsorbed state a bond of the surface's own has already changed.", "r²SCAN+rVV10": -3.11, "HSE06-D3(BJ)": -3.33, "rev-vdW-DF2": -2.79, "RPBE": -1.64, "ωB97M-V": -3.14}, {"member": "GaN, at a surface Ga atom, with one top atom in four uncovered", "note": "Its own record lists a doubt. Its barrier is out of a deeper well, in which a ligand has passed to the surface.", "r²SCAN+rVV10": -1.65, "HSE06-D3(BJ)": -1.84, "rev-vdW-DF2": -1.44, "RPBE": -0.57, "ωB97M-V": -1.65}, {"member": "InN, at a surface In atom, with one top atom in four uncovered", "r²SCAN+rVV10": -1.69, "HSE06-D3(BJ)": -1.87, "rev-vdW-DF2": -1.47, "RPBE": -0.73}], "agreement": {"margin": 0.03, "all methods but RPBE": {"on_each_member's_sign": {"agree": 3, "disagree": 0}, "on_each_pair's_order": {"agree": 2, "disagree": 0, "too_close_to_tell": 1}}, "all methods": {"on_each_member's_sign": {"agree": 3, "disagree": 0}, "on_each_pair's_order": {"agree": 2, "disagree": 0, "too_close_to_tell": 1}}, "HSE06-D3(BJ) against r²SCAN+rVV10": {"on_each_member's_sign": {"agree": 3, "disagree": 0}, "on_each_pair's_order": {"agree": 2, "disagree": 0, "too_close_to_tell": 1}, "mean_difference": -0.197, "mean_absolute_difference_as_percent_of_the_mean_size": 9.1, "mean_absolute_difference_in_changes_between_members_as_percent_of_their_mean_size": 2.7}, "rev-vdW-DF2 against r²SCAN+rVV10": {"on_each_member's_sign": {"agree": 3, "disagree": 0}, "on_each_pair's_order": {"agree": 2, "disagree": 0, "too_close_to_tell": 1}, "mean_difference": 0.25, "mean_absolute_difference_as_percent_of_the_mean_size": 11.6, "mean_absolute_difference_in_changes_between_members_as_percent_of_their_mean_size": 7.5}, "ωB97M-V against r²SCAN+rVV10": {"on_each_member's_sign": {"agree": 2, "disagree": 0}, "on_each_pair's_order": {"agree": 1, "disagree": 0}, "mean_difference": -0.015, "mean_absolute_difference_as_percent_of_the_mean_size": 0.6, "mean_absolute_difference_in_changes_between_members_as_percent_of_their_mean_size": 2.1}, "RPBE against r²SCAN+rVV10": {"on_each_member's_sign": {"agree": 3, "disagree": 0}, "on_each_pair's_order": {"agree": 3, "disagree": 0}, "mean_difference": 1.17, "mean_absolute_difference_as_percent_of_the_mean_size": 54.4, "mean_absolute_difference_in_changes_between_members_as_percent_of_their_mean_size": 34.9}}}, {"quantity": "the reaction energy, in eV", "methods_and_checks": ["Plane-wave PAW DFT on slabs in the DFT code, with no zero-point terms. A learned potential proposed the structures, r²SCAN+rVV10 converged them, and any other method is a single point on those. This sort of step hasn't been checked against measurements. Where 17 of our saddles' energies from the gas were set against experiments, mostly for small molecules on silicon and metals, r²SCAN+rVV10 was off by 0.38 eV on average (70% of their mean size), and too low in 16. On the same structures the error was 0.30 eV (55%) in rev-vdW-DF2, 0.28 eV (51%) in RPBE. RPBE has no dispersion term, so can put a state that dispersion binds, as it does a large adsorbed molecule, far too high. The methods' agreement is therefore also counted without it."], "members": [{"member": "AlN, at a surface Al atom, with one top atom in four uncovered", "note": "Its own record lists a doubt.", "r²SCAN+rVV10": -0.39, "HSE06-D3(BJ)": -0.76, "rev-vdW-DF2": -0.39, "RPBE": 0.1, "ωB97M-V": -0.4}, {"member": "GaN, at a surface Ga atom, with one top atom in four uncovered", "note": "Its own record lists a doubt. Its barrier is out of a deeper well, in which a ligand has passed to the surface.", "r²SCAN+rVV10": 0.03, "HSE06-D3(BJ)": -0.27, "rev-vdW-DF2": 0.04, "RPBE": 0.6, "ωB97M-V": 0.02}, {"member": "InN, at a surface In atom, with one top atom in four uncovered", "r²SCAN+rVV10": -0.25, "HSE06-D3(BJ)": -0.5, "rev-vdW-DF2": -0.21, "RPBE": 0.25}], "agreement": {"margin": 0.03, "all methods but RPBE": {"on_each_member's_sign": {"agree": 2, "disagree": 1}, "on_each_pair's_order": {"agree": 3, "disagree": 0}}, "all methods": {"on_each_member's_sign": {"agree": 0, "disagree": 3}, "on_each_pair's_order": {"agree": 3, "disagree": 0}}, "HSE06-D3(BJ) against r²SCAN+rVV10": {"on_each_member's_sign": {"agree": 2, "disagree": 0, "too_close_to_tell": 1}, "on_each_pair's_order": {"agree": 3, "disagree": 0}, "mean_difference": -0.307, "mean_absolute_difference_as_percent_of_the_mean_size": 137.3, "mean_absolute_difference_in_changes_between_members_as_percent_of_their_mean_size": 28.6}, "rev-vdW-DF2 against r²SCAN+rVV10": {"on_each_member's_sign": {"agree": 2, "disagree": 0, "too_close_to_tell": 1}, "on_each_pair's_order": {"agree": 3, "disagree": 0}, "mean_difference": 0.0167, "mean_absolute_difference_as_percent_of_the_mean_size": 7.5, "mean_absolute_difference_in_changes_between_members_as_percent_of_their_mean_size": 9.5}, "ωB97M-V against r²SCAN+rVV10": {"on_each_member's_sign": {"agree": 1, "disagree": 0, "too_close_to_tell": 1}, "on_each_pair's_order": {"agree": 1, "disagree": 0}, "mean_difference": -0.01, "mean_absolute_difference_as_percent_of_the_mean_size": 4.8, "mean_absolute_difference_in_changes_between_members_as_percent_of_their_mean_size": 0.0}, "RPBE against r²SCAN+rVV10": {"on_each_member's_sign": {"agree": 0, "disagree": 2, "too_close_to_tell": 1}, "on_each_pair's_order": {"agree": 3, "disagree": 0}, "mean_difference": 0.52, "mean_absolute_difference_as_percent_of_the_mean_size": 232.8, "mean_absolute_difference_in_changes_between_members_as_percent_of_their_mean_size": 19.0}}}]}